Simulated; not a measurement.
{"formula": "Mg4ZnO5", "space_group": "C2/m", "property": "point defect", "of": {"defect": "interstitial Mg"}, "method": {"name": "DD-RSH-CAM supercell at one k-point, with the atoms held where r²SCAN left them after a search in PBEsol, and corrected for its size", "program": "VASP 6.6.1, with our DFT code for the band gap and the permittivities, and pydefect 0.10.1 for the correction", "known_error": "This sort of defect wasn't checked systematically, but donors' levels deeper than 0.1 eV were 0.4 eV from measured ones on average, and anion vacancies' 0.2 eV."}, "notes": ["VASP then ran DD-RSH-CAM on four of the defect's structures and on the perfect cell, with the atoms held. Those are the states that were stable in r²SCAN or might become so, and the hybrid hasn't tested any other charge. The valence-band top is the perfect cell's highest level, moved by r²SCAN's step from its k-point to the true top, and the gap of 7.3 eV is DD-RSH-CAM's by our DFT code. DD-RSH-CAM's share of exact exchange falls from 100% at short range to 30% at long range, which is the inverse of the crystal's electronic permittivity, and is half way between at 0.3 Å.", "Only its likeliest places were calculated, so a lower one may have been missed. Only the nearest neighbours are listed, so longer bonds may be left out.", "In our tests on nine oxides of Zn, Cd or main-group metals, DD-RSH-CAM's gap was always wider than the measured one, by 0.7 eV on average. So this gap may be too wide, and levels may lie nearer one edge or both than is given.", "The remaining notes are on the crystal's structure and ground state.", "The gap in r²SCAN is typically 20 to 30% too narrow, by our tests."], "caution": "Some of these results are doubtful; see the notes after them.", "structure": {"cell": {"a": 9.89, "b": 2.984, "c": 7.304, "beta": 119.53}, "sites": [["Mg", "4i", 0.2017, 0, 0.7996], ["Mg", "4i", 0.4016, 0, 0.602], ["Zn", "2a", 0, 0, 0], ["O", "2c", 0, 0, 0.5], ["O", "4i", 0.2013, 0, 0.303], ["O", "4i", 0.3974, 0, 0.1022]], "relaxed_in": "r²SCAN", "starting_structure": "a calculated one from the Alexandria database"}, "values": {"host_band_gap_eV": 7.3, "stable_charges": [2, 1, 0], "further_charges_may_be_stable": true, "transition_levels": [{"charges": "+2/+1", "above_valence_band_eV": 5.13, "below_conduction_band_eV": 2.17}, {"charges": "+1/0", "above_valence_band_eV": 5.81, "below_conduction_band_eV": 1.49}]}, "ground_state": {"method": "r²SCAN", "program": "our DFT code", "energy_above_hull_meV_per_atom": 18, "magnetic_order": "none"}, "notes_on_the_results": {"notes": ["Charges from +2 to 0 were calculated, in a supercell of 100 atoms whose images lie 9.9 Å apart. There, at one mean-value k-point, away from Γ, VASP relaxed a range of defect structures with PBEsol, and then, with r²SCAN, the best at each charge that the defect held. A relaxation stops, often at its first step in the second functional, once it is predicted to gain under 4 meV more in the first or 8 meV in the second, and that gain is counted. One that runs out of steps may have up to 50 meV left. The size correction (after Kumagai and Oba) uses a static permittivity of 11.5 to 12.3 by axis.", "As the Fermi level rises through the gap, the defect's charge goes from +2 to +1, then 0. (+2/+1) lies 5.13 eV above the valence-band top and 2.17 eV below the conduction-band bottom. (+1/0) lies 5.81 eV above the valence-band top and 1.49 eV below the conduction-band bottom. No negative state was found to be stable in the gap.", "Counting from the valence-band top, the study from r²SCAN's energies, in HSE06's gap of 5.4 eV, has (+2/+1) at 3.81 eV; (+1/0) at 4.39 eV. That puts (+2/+1) 1.59 eV and (+1/0) 1.01 eV below HSE06's conduction-band bottom.", "At a charge of +2, it has 6 O at 2.10 Å, and one Zn atom has moved 3.2 Å away from it. At a charge of +1, with one unpaired electron and 49% of the atoms' spin on two Zn, it has 6 O at 2.10 to 2.14 Å, and one Zn atom has moved 3.2 Å away from it. At a charge of 0, it has 6 O at 2.10 to 2.17 Å, and one Zn atom has moved 3.2 Å away from it.", "At a charge of 0, DD-RSH-CAM leaves a force of 0.9 eV/Å, net of any in the perfect cell, on an atom, so that state might gain up to some tenths of an eV by relaxing.", "No run was made at a negative charge, since the search stops where PBEsol shows no level of the defect's own for more electrons, so such a state isn't ruled out. Its structures include those of a second search, for the crystal's doping limits, which chooses its own starting structures and charges. The best structure at a charge of +2 came from the search for a trapped electron, one of whose distortions stays when the electron is taken out. That search wasn't made again from the new structure, so a lower state at a charge of +1 isn't ruled out. Each of those new best structures, as PBEsol had it, was also relaxed at the charges beside its own, which gave a new or lower structure at a charge of +1. Such a structure was kept in place of the first search's only if r²SCAN put it over 0.05 eV lower, both with and without the size correction and the band edges' moves. At charges of +2 and 0, seven of the structures began with this Mg exchanged with a nearby Zn, or in a further void, between cations. Low-lying results were relaxed at neighbouring charges too. The promising ones were relaxed with r²SCAN too, and were to count only where they lay over 0.05 eV below the best other structure. In VASP's runs with r²SCAN, those led to a lower structure than the rest of the search did, by 0.39 eV at +2, 1.33 eV at +1 and 2.07 eV at 0. At +2 the hybrid was run both on the best of those structures and on the best other one, and took the lower by its own energies. At +2, +1 and 0 this Mg has taken the place of one Zn, and lies 0.01 to 0.05 Å from that site. So the defect is there really Mg on Zn's site, with an interstitial Zn 3.12 to 3.22 Å away. At +2 that Zn has 3 O at 1.85 Å and 1 Zn at 2.22 Å. No barrier between the forms was calculated, so a higher one may persist, with other levels. Once this Mg has the site of one Zn, and that atom lies about 3.3 Å away or more, the two are taken as separate defects, and aren't counted here. Those may together cost less."]}, "run_times": {"this_property": ["Our DFT code, r²SCAN DFPT permittivity and Born charges with their ground state (10 atoms, 108 k-points, further k-points of its own for the field's response): 9 s on 16 vCPUs (AMD EPYC).", "Our DFT code, RPA@r²SCAN dielectric matrix at one q-point with its ground state (10 atoms, 9 k-points, 842 empty bands, 150 eV screening cutoff): 15 s on 4 vCPUs (AMD EPYC).", "Our DFT code, DD-RSH-CAM single point (10 atoms, 81 k-points): 24 s on 16 vCPUs (AMD EPYC).", "Our DFT code, DD-RSH-CAM's screened stand-in single point with band energies (10 atoms, 81 k-points, bands at 4 k-points): 40 s on 16 vCPUs (AMD EPYC).", "Our DFT code, r²SCAN single point (10 atoms, 108 k-points): 5 s on 4 vCPUs (Intel Xeon 6975P-C).", "Our DFT code, HSE06 single point with band energies (10 atoms, 81 k-points, bands at 4 k-points): 25 s on 16 vCPUs (AMD EPYC).", "Our DFT code, r²SCAN single point with band energies (10 atoms, 225 k-points, bands at 4 k-points): 6 s on 4 vCPUs (AMD EPYC 9R45).", "Our DFT code, r²SCAN DFPT Γ-point phonons, permittivity and Born charges with their ground state (10 atoms, 108 k-points, further k-points of its own for the field's response): 68 s on 4 vCPUs (Intel Xeon Platinum 8488C).", "pydefect, finite-size charge corrections, 38 runs: 2 to 7 s each on 4 vCPUs, summing to 2.2 min.", "A calculation may also rest on runs that weren't added for it.", "Its runs, timed or not, include those on the perfect crystal, and the semilocal search for the defect's structures."]}}